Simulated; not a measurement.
{"formula": "K3YF6", "space_group": "P2_1/c", "property": "band gap under pressure", "method": {"name": "r²SCAN, from cells of slightly less and more volume with the shape and atoms relaxed, at 0 K", "program": "dft", "known_error": "In our tests of r²SCAN on nine mostly stiff crystals without moments, the gap's dE/d ln V was on average 1.0 eV from the measured one and its dE/dP 7 meV per GPa, though a soft crystal's error per GPa can be many times that."}, "notes": ["The remaining notes are on the crystal's structure and ground state.", "The gap of a halide in r²SCAN is typically 25 to 35% too narrow, by our tests."], "values": {"gap_slope_with_pressure_meV_per_GPa": 135, "gap_slope_with_log_volume_eV": -4.6, "least_direct_gap_slope_with_log_volume_eV": -5.18, "hydrostatic_bulk_modulus_GPa": 34.0}, "structure": {"cell": {"a": 6.291, "b": 6.57, "c": 10.805, "beta": 124.17}, "sites": [["K", "2a", 0, 0, 0], ["K", "4e", 0.2224, 0.0556, 0.7426], ["Y", "2d", 0.5, 0, 0.5], ["F", "4e", 0.1706, 0.1786, 0.4496], ["F", "4e", 0.2507, 0.7328, 0.4225], ["F", "4e", 0.3965, 0.0643, 0.2751]], "relaxed_in": "r²SCAN", "starting_structure": "a calculated one from the Materials Project"}, "ground_state": {"method": "r²SCAN", "program": "dft", "energy_above_hull_meV_per_atom": 22, "band_gap_eV": 7.41, "magnetic_order": "none"}, "notes_on_the_results": {"notes": ["With 2% less and more volume (steps of 0.02 in ln V), and the shape and atoms relaxed, the pressure changes by +0.71 and −0.65 GPa, which is a bulk modulus of 34.0 GPa. Each 1% of volume changes a by 0.33%, b by 0.21% and c by 0.52%, and the angles too.", "The r²SCAN gap changes by +93 meV when squeezed and by −91 meV when stretched, so dE/d ln V is −4.60 eV and dE/dP is 135.3 meV per GPa.", "The least direct gap changes by +105 meV when squeezed and by −102 meV when stretched, so its dE/d ln V is −5.18 eV and its dE/dP is 152.2 meV per GPa."]}, "run_times": {"this_property": ["r²SCAN relaxation in a fixed cell, 9 runs (20 atoms, 96 k-points): from 16 s (2 steps) to 23 s (4 steps) on 16 vCPUs (AMD EPYC), summing to 2.8 min.", "r²SCAN single point with band energies, 3 runs (20 atoms, 24 k-points, bands at 50 k-points): 11 s each on 16 vCPUs (AMD EPYC), summing to 33 s.", "Together these used 54 vCPU-minutes."]}}